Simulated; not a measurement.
{"formula": "Zr3Ni2RhGa3", "space_group": "P-62m", "property": "electric field gradients and quadrupole couplings", "method": {"name": "r²SCAN", "program": "our DFT code", "known_error": "In our tests on 74 crystals, 83 quadrupole couplings of various elements lay typically 10% from the measured ones, and within 25% four times in five, though small ones can be far off."}, "notes": ["The gradients are for atoms at rest. Vzz is the tensor's principal value of largest size. A coupling is the size of eQVzz/h, for the isotope's tabulated quadrupole moment Q (Stone, IAEA, INDC(NDS)-0833, 2021).", "The gradient at Ni is less sure than the known error says. In our repeats of gradients over 0.3 × 10²¹ V/m² that passed our other checks, our DFT code's and VASP's sizes differed by over a quarter at 17 of 48 sites of Ni and 12 of 44 of Ir, against 4% of all others."], "caution": "Some of these results are doubtful; see the notes after them.", "structure": {"cell": {"a": 6.998, "c": 3.407}, "sites": [["Zr", "3f", 0.4006, 0, 0], ["Ni", "2d", "1/3", "2/3", 0.5], ["Rh", "1a", 0, 0, 0], ["Ga", "3g", 0.7258, 0, 0.5]], "relaxed_in": "r²SCAN", "starting_structure": "a calculated one from the Open Quantum Materials Database"}, "values": {"sites": {"Zr": {"Vzz_1e21_V_per_m2": -1.48, "asymmetry": 0.19, "isotope": "91Zr", "quadrupole_coupling_size_MHz": 6.31, "highest_NQR_line_MHz": 1.88}, "Ni": {"Vzz_1e21_V_per_m2": 6.36, "asymmetry": 0.0, "isotope": "61Ni", "quadrupole_coupling_size_MHz": 24.9, "highest_NQR_line_MHz": 12.5}, "Rh": {"Vzz_1e21_V_per_m2": 10.4, "asymmetry": 0.0}, "Ga": {"Vzz_1e21_V_per_m2": 2.99, "asymmetry": 0.05, "Vzz_axis": "along c", "isotope": "69Ga", "quadrupole_coupling_size_MHz": 12.4, "highest_NQR_line_MHz": 6.19}}}, "ground_state": {"method": "r²SCAN", "program": "our DFT code", "energy_above_hull_meV_per_atom": 20, "magnetic_order": "none"}, "notes_on_the_results": {"notes": ["By Löwdin's projections, Ga's p orbital along the axis of Vzz holds 0.81 electrons, and the two across it 0.89 each on average. These counts move charge from anions to cations, so they compare only between sites with like neighbours, and to about 0.03 electron. In our tests an imbalance of under 0.2 electron followed the gradient poorly.", "At Zr, Ni and Rh, a coarser mesh of k-points may change the gradient by up to a quarter, or by 0.04 × 10²¹ V/m² where it is small."]}, "run_times": {"this_property": ["Our DFT code, r²SCAN single point with electric field gradients (9 atoms, 3,456 k-points): 28 s on 16 vCPUs (AMD EPYC).", "Our DFT code, r²SCAN single point with electric field gradients (9 atoms, 1,539 k-points): 44 s on 4 vCPUs (AMD EPYC).", "Our DFT code, r²SCAN single point (9 atoms, 735 k-points): 34 s on 4 vCPUs (AMD EPYC).", "Together these used 13 vCPU-minutes."]}}